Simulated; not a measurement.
{"formula": "MgCO3", "space_group": "R-3c", "property": "point defect", "of": {"defect": "Al on Mg's site"}, "method": {"name": "r²SCAN supercell at one k-point, searched from several starting structures in PBEsol, corrected for its size, and set against HSE06's band edges", "program": "VASP 6.6.1, with our DFT code for the band edges and the permittivity, and pydefect 0.10.1 for the correction", "known_error": "Twenty donors' levels were 0.15 eV from measured ones on average, but the seven deeper than 0.1 eV were 0.4 off and the worst 1.4; formation energies were 0.5 eV off for Schottky and Frenkel pairs, nearly all in halides, and a like calculation of neutral oxygen vacancies was 0.8 eV off."}, "notes": ["Charges from +1 to −1 were calculated, in a supercell of 110 atoms whose images lie 10.3 Å apart. There, at one mean-value k-point, away from Γ, VASP relaxed ten defect structures with PBEsol, and then, with r²SCAN, the best at each charge that the defect held. A relaxation stops, often at its first step in the second functional, once it is predicted to gain under 4 meV more in the first or 8 meV in the second, and that gain is counted. One that runs out of steps may have up to 50 meV left. The size correction (after Kumagai and Oba) uses a static permittivity of 5.5 to 7.1 by axis.", "The remaining notes are on the crystal's structure and ground state.", "The gap in r²SCAN is typically 20 to 30% too narrow, by our tests."], "caution": "Some of these results are doubtful; see the notes after them.", "values": {"host_band_gap_eV": 7.16, "stable_charges": [1, 0], "further_charges_may_be_stable": true, "transition_levels": [{"charges": "+1/0", "above_valence_band_eV": 6.34, "below_conduction_band_eV": 0.82}], "formation_energy_with_fermi_level_at_valence_band_top_eV": {"+1": -2.77, "0": 3.57}, "formation_energy_with_fermi_level_in_mid_gap_eV": 0.81, "growth_for_these_energies": {"favours_the_defect": "most", "chemical_potentials_from_elements_at_0_K_eV": {"Al": -5.2, "Mg": -4.91}, "in_equilibrium_with": ["elemental C", "solid CO₂ from the Materials Project", "solid Al₂O₃ from the Materials Project"]}, "unpaired_electrons": {"+1": 0, "0": 1}, "capture_of_a_carrier": {"charge_before": 0, "captures": "hole", "zero_phonon_line_eV": 6.34, "relaxation_energy_eV": 0.53, "mean_phonon_energy_meV": 107, "huang_rhys_factor": 4.9, "classical_barrier_to_nonradiative_capture_eV": 16.02, "emission_peak_if_radiative_eV": 5.82, "emission_width_at_300_K_eV": 0.57}}, "structure": {"cell": {"a": 4.636, "c": 14.949}, "sites": [["Mg", "6b", 0, 0, 0], ["C", "6a", 0, 0, 0.25], ["O", "18e", 0.277, 0, 0.25]], "relaxed_in": "r²SCAN", "starting_structure": "a measured one from the Crystallography Open Database"}, "ground_state": {"method": "r²SCAN", "program": "our DFT code", "energy_above_hull_meV_per_atom": 0, "magnetic_order": "none"}, "notes_on_the_results": {"notes": ["Aligned by the mean electrostatic potential, HSE06's valence-band top lies 0.94 eV below r²SCAN's, and its conduction-band bottom 0.44 eV above r²SCAN's, whose gap is 5.78 eV with the supercell's settings. Unless it is said below, a deep level stays put while those edges move, so its depth changes by that edge's shift.", "At a charge of +1, it has 6 O at 1.94 Å, where Mg had 6 O at 2.10 Å. At a charge of 0, with one unpaired electron and 60% of the atoms' spin on six C, it has 6 O at 1.95 Å, where Mg had 6 O at 2.10 Å. At a charge of −1, it has 6 O at 1.96 Å, where Mg had 6 O at 2.10 Å.", "At a charge of 0 the defect can capture a hole from the valence-band top, which frees 6.34 eV. The atoms then move, by 0.6 amu^½ Å in mass-weighted distance, and give 0.53 eV to phonons, so the emission peaks at 5.82 eV. Of that relaxation, 0.38 eV is the correction for the cell's size, mostly for the ions' polarisation beyond it. The motion and its forces are only those within the cell. By the forces that set off that motion, the phonons' mean energy is 107 meV, and so the Huang–Rhys factor is 4.9. That makes the band 0.56 eV wide at half its height in the cold, and 0.57 eV at 300 K. The two states' parabolas cross 16.0 eV up, which is the classical barrier to capture without light. Any error in HSE06's gap passes into these energies. Stiff modes rule the phonons' mean energy, so the Huang–Rhys factor is a lower bound. The hole is taken from its band's edge, though by this method it first traps itself in this crystal, by 0.87 eV, which would lower the zero-phonon line by as much. In our tests in GaN, this method's emission peaks were 0.15 to 0.9 eV too low.", "At a charge of −1 the extra electrons spread widely from each of the search's usual starting structures that settled in PBEsol, whose conduction band lies too low. So three distorted starting structures were relaxed again at a k-point where that band lies 0.17 eV higher. The lowest structure that kept those electrons localised was relaxed in r²SCAN at the usual k-point, and kept them there too.", "At a charge of −1, but for the move of the conduction-band bottom to HSE06's, electrons are bound hardly more deeply than in the perfect crystal, if at all, and may lie on the host. So that charge isn't counted. Whether a charge more negative than 0 is stable isn't known, since that turns on an energy that this method can't give.", "These numbers aren't settled, and are only for information. With the Fermi level at the valence-band top, the formation energy came out at 10.48 eV at a charge of −1. Counted from the valence-band top, the runs put the level (0/−1) at 6.91 eV.", "O₂ is taken as no richer than at 1000 K and 1 bar, and all else is at 0 K. With the Fermi level less than 2.77 eV above the valence-band top its energy is below zero, so it would form until it had pushed the Fermi level back.", "Only the nearest neighbours are listed, so longer bonds may be left out. HSE06 often makes so wide a gap too narrow, by a few tenths of an eV or, in the widest, by over 2 eV, so levels may lie further from one edge or both than is given, and one just inside the true gap may be missed. The edges' error also passes into the formation energies of charged states, and of those with a shallow or localised carrier.", "The remaining notes are on the crystal's structure and ground state.", "Learned potentials relaxed some other structures of this formula and put them higher, and DFT didn't calculate them, so one may still be lower."]}, "run_times": {"this_property": ["Our DFT code, r²SCAN single point (10 atoms, 100 k-points): 6 s on 4 vCPUs (AMD EPYC).", "Our DFT code, HSE06 single point with band energies (10 atoms, 4×4×4 k-mesh, bands at 4 k-points): 15 s on 16 vCPUs (AMD EPYC).", "Our DFT code, r²SCAN single point with band energies (10 atoms, 200 k-points, bands at 4 k-points): 4 s on 4 vCPUs (AMD EPYC).", "Our DFT code, r²SCAN DFPT Γ-point phonons, permittivity and Born charges with their ground state (10 atoms, 100 k-points, further k-points of its own for the field's response): 9 s on 16 vCPUs (AMD EPYC).", "pydefect, finite-size charge corrections, 13 runs: 3 s each on 4 vCPUs (AMD EPYC), summing to 39 s.", "Its runs, timed or not, include those on the perfect crystal, and any on an element, but not those behind its hull of competing phases."]}}